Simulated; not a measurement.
{"material": "Fm-3m HoTe(100) on Pm-3m TbZn(111)", "family": "joints between two conductors", "design": {"substrate": "TbZn", "film": "HoTe", "fit": 1}, "method": "One abrupt interface between two stoichiometric slabs in vacuum, at 0 K, with the film strained to the substrate. Indices are on the axes of each space group's standard setting. Each crystal was relaxed beforehand in r²SCAN+rVV10 in VASP. The learned potential PET-MAD ranked its faces and endings, and with D3 chose the arrangement, and but for magnetic metals and some other magnets set the film's thinning and inner displacements and each slab's far face, which DFT holds as they are. r²SCAN+rVV10 in our DFT code (PAW, 480 eV, dipole correction) relaxed up to 6 Å on each side of the interface, and the same atoms of each slab alone, for up to three pairs of endings. The values are those of the pair with the highest work of separation less the cost of its two cuts, which is the potential's less what the bare slabs gain in DFT.", "check_against_measurements": {"summary": "The works were compared with published values for 30 pairs. The 6 pairs of solid elements, whose values rest on estimated surface energies, were 0.27 J/m² off (root mean square), but the 24 of a metal on a carbide, nitride or boride, mostly measured as liquid drops and then raised by 28% (the median by which the solid metals' calculated surface energies exceed their liquids' measured surface tensions), were 1.3 J/m² too high on average, and their differences hardly beat predicting none (1.15 against 1.26 J/m²). The work functions of 41 faces, nearly all of elements, were 0.31 eV off, and 0.11 eV too low on average. Works between other compounds, and the distance, are unchecked. About a fifth of the library was added after this comparison: most of its magnets, ordered alloys and semimetals, every crystal of over 24 atoms, and those with Pr, Nd or a noble gas.", "properties": {"work of separation": {"bar": "missed, with an error in a change of 1.18 J/m², against a bar of 0.45 and 1.44 for predicting no change", "least_change_taken_as_resolved": "1.45 J/m²"}, "contact potential": {"bar": "missed, with an error in a change of 0.41 eV, against a bar of 0.30 and 0.82 for predicting no change", "least_change_taken_as_resolved": "0.45 eV"}}}, "known_limit": "Where our DFT code holds a lanthanide's 4f shell in the core, it uses pslibrary's PAW files with an added f projector. That projector was set by agreement with VASP, so a repeat in VASP isn't wholly independent.", "warnings": ["The 4f electrons of Tb and Ho are held in the core, as for a trivalent atom, by pslibrary's PAW files with an added f projector that was set by agreement with VASP.", "Nothing tests how far the two crystals would react in time, or whether this interface could be grown. Other faces, endings or oxygen contents can give very different values."], "substrate": {"formula": "TbZn", "space_group": "Pm-3m", "lattice_lengths_A": [3.546, 3.546, 3.546], "face": "(111)", "cells_in_the_ending": 1, "outer_planes_before_relaxing": "Zn, Tb at 1.0 Å, Zn at 2.0 Å", "on_the_relaxed_bare_face": "each element's outermost atom lies at a depth of 0.0 Å for Zn and 0.7 Å for Tb", "bare_work_function_eV": 3.81}, "film": {"formula": "HoTe", "space_group": "Fm-3m", "lattice_lengths_A": [6.089, 6.089, 6.089], "face": "(100)", "cells_in_the_ending": 1, "outer_planes_before_relaxing": "HoTe, HoTe at 3.0 Å", "on_the_relaxed_bare_face": "each element's outermost atom lies at a depth of 0.0 Å for Te and 0.8 Å for Ho", "note": "The lattice lengths are the unstrained crystal's, and the bare levels the strained film's.", "bare_work_function_eV": 3.39}, "fit": "6 cells of HoTe(100) on 5 of TbZn(111), with [01-1] along [1-21], in 108.9 Å² and 108 atoms; the film is strained by +0.9% and −2.9% in the plane and +0.4% along its normal", "values": {"work_of_separation_J_per_m2": 1.34, "shortest_distance_across_A": 2.72, "contact_potential_eV": -0.42}, "standard_errors": {}, "definitions": {"work_of_separation_J_per_m2": "The energy to part the interface into two relaxed slabs, with the film still strained.", "shortest_distance_across_A": "The shortest distance between an atom of the substrate and one of the film.", "contact_potential_eV": "The film's work function less the substrate's, on the bare faces that join."}, "search": ["the learned potential PET-MAD, with D3's dispersion, relaxed 32 placings of 2 pairs of endings, and has a work of separation of 1.20 J/m² for this one", "TbZn ends, before relaxing and in one cell of its face, in Zn, Tb at 1.0 Å, Zn at 2.0 Å", "HoTe ends, before relaxing and in one cell of its face, in HoTe, HoTe at 3.0 Å", "the potential has no spin, and was given Y in place of Tb and Y in place of Ho"], "other_endings": ["in the same DFT with TbZn ending in Tb, Zn at 1.0 Å, Tb at 2.0 Å, which ranks 0.27 J/m² behind: contact potential +0.80 eV and work of separation 1.08 J/m², with a bare work function of 2.59 eV for TbZn and Te–Tb nearest across (its joined cell's furthest atom, of Te, moved 0.49 Å)"], "bonding": "shortest distance across 2.72 Å (Te–Zn, the film's atom first); contacts within 1.17 times their covalent radii and 0.7 Å of both atoms' shortest: Te–Zn 4.6 per nm² at 2.72–2.84 Å, Te–Tb 4.6 per nm² at 3.01–3.29 Å, Ho–Zn 9.2 per nm² at 3.02–3.38 Å, Ho–Tb 1.8 per nm² at 3.85–3.86 Å", "structure": {"cell_A": [[0.0, 8.686, 0.0], [-12.538, -4.343, 0.0], [0.0, 0.0, 38.4]], "symbols": "Tb Zn Tb Zn Tb Zn Tb Zn Tb Zn Tb Zn Tb Zn Tb Zn Tb Zn Tb Zn Tb Zn Tb Zn Tb Zn Tb Zn Tb Zn Tb Zn Tb Zn Tb Zn Tb Zn Tb Zn Tb Zn Tb Zn Tb Zn Tb Zn Tb Zn Tb Zn Tb Zn Tb Zn Tb Zn Tb Zn Ho Te Ho Te Ho Te Ho Te Ho Te Ho Te Ho Te Ho Te Ho Te Ho Te Ho Te Ho Te Ho Te Ho Te Ho Te Ho Te Ho Te Ho Te Ho Te Ho Te Ho Te Ho Te Ho Te Ho Te", "substrate_atoms": 60, "positions_from_the_learned_potential_A": [[-10.03, -0.0, 7.67], [-10.03, 2.89, 8.56], [-7.52, 1.45, 9.61], [-10.03, 0.0, 10.63], [-10.03, 2.89, 11.68], [-7.52, 1.45, 12.69], [-10.03, -0.01, 13.64], [-10.06, 2.81, 14.72], [-7.5, 1.61, 15.7], [-9.98, -0.13, 16.47], [-10.06, 2.45, 17.96], [-7.36, 1.57, 18.54], [-5.02, -0.0, 7.67], [-5.02, 2.89, 8.56], [-2.51, 1.45, 9.61], [-5.01, 0.0, 10.63], [-5.02, 2.89, 11.68], [-2.51, 1.45, 12.69], [-5.01, -0.01, 13.72], [-4.94, 2.84, 14.73], [-2.35, 1.42, 15.74], [-5.24, -0.06, 16.72], [-4.74, 2.73, 17.86], [-2.11, 1.27, 18.56], [-7.53, 4.34, 7.67], [-7.52, -1.45, 8.56], [-5.01, 5.79, 9.61], [-7.52, 4.34, 10.63], [-7.52, -1.45, 11.68], [-5.02, 5.79, 12.69], [-7.52, 4.37, 13.68], [-7.56, -1.36, 14.84], [-5.13, 5.69, 15.72], [-7.55, 4.26, 17.46], [-7.72, -1.31, 17.96], [-5.36, 5.47, 18.52], [-0.0, 8.68, 7.67], [-0.0, 2.89, 8.56], [-10.03, -2.9, 9.61], [-12.54, 4.34, 10.63], [-0.0, 2.89, 11.68], [-10.03, -2.9, 12.69], [-0.01, 0.02, 13.71], [-12.45, -1.38, 14.83], [-10.01, -3.07, 15.68], [-12.51, 4.3, 17.42], [-12.23, -1.29, 17.97], [-9.97, -3.38, 18.43], [-2.51, 4.34, 7.67], [-2.51, 7.24, 8.56], [-12.54, 1.45, 9.61], [-2.51, 4.34, 10.63], [-2.51, 7.24, 11.68], [-12.54, 1.45, 12.69], [-2.5, 4.33, 13.75], [-2.6, 7.21, 14.78], [-0.07, 5.92, 15.73], [-2.33, 4.34, 16.97], [-2.89, 7.24, 17.95], [-0.26, 5.91, 18.55], [-1.58, 6.99, 29.96], [-12.02, 0.47, 30.73], [-12.02, 0.47, 27.62], [-1.57, 6.99, 26.97], [-1.58, 6.97, 23.82], [-12.05, 0.44, 24.35], [-11.95, 0.52, 21.32], [-1.66, 6.88, 20.85], [-1.58, 2.64, 29.96], [-12.02, -3.87, 30.73], [-12.02, -3.88, 27.62], [-1.57, 2.64, 26.97], [-1.59, 2.64, 23.78], [-12.0, -3.86, 23.98], [-12.12, -3.98, 20.63], [-1.51, 2.77, 20.78], [-5.76, -1.7, 29.96], [-3.67, 4.81, 30.73], [-3.67, 4.81, 27.62], [-5.75, -1.7, 26.97], [-5.76, -1.7, 23.7], [-3.68, 4.82, 24.23], [-3.77, 4.8, 21.14], [-5.75, -1.55, 20.67], [-5.76, 2.64, 29.96], [-3.67, 0.47, 30.73], [-3.67, 0.47, 27.62], [-5.75, 2.64, 26.97], [-5.73, 2.62, 23.81], [-3.65, 0.45, 24.29], [-3.57, 0.51, 21.24], [-5.73, 2.52, 20.83], [-9.94, -1.7, 29.96], [-7.84, 4.81, 30.73], [-7.84, 4.81, 27.62], [-9.93, -1.7, 26.97], [-9.92, -1.67, 23.69], [-7.85, 4.81, 24.0], [-7.76, 4.76, 20.68], [-9.95, -1.68, 20.61], [-9.94, 2.64, 29.96], [-7.84, 0.47, 30.73], [-7.84, 0.47, 27.62], [-9.93, 2.64, 26.97], [-9.94, 2.58, 23.9], [-7.81, 0.45, 24.35], [-7.92, 0.47, 21.31], [-9.92, 2.67, 20.99]], "relaxed_positions_A": [[-10.03, -0.0, 7.67], [-10.03, 2.89, 8.56], [-7.52, 1.45, 9.61], [-10.03, 0.0, 10.63], [-10.03, 2.89, 11.68], [-7.52, 1.45, 12.69], [-10.03, -0.02, 13.59], [-10.03, 2.77, 14.66], [-7.48, 1.6, 15.71], [-10.0, -0.18, 16.4], [-10.01, 2.4, 17.93], [-7.25, 1.54, 18.56], [-5.02, -0.0, 7.67], [-5.02, 2.89, 8.56], [-2.51, 1.45, 9.61], [-5.01, 0.0, 10.63], [-5.02, 2.89, 11.68], [-2.51, 1.45, 12.69], [-5.01, -0.02, 13.7], [-4.92, 2.82, 14.74], [-2.35, 1.39, 15.71], [-5.23, -0.0, 16.72], [-4.61, 2.8, 17.89], [-2.06, 1.17, 18.58], [-7.53, 4.34, 7.67], [-7.52, -1.45, 8.56], [-5.01, 5.79, 9.61], [-7.52, 4.34, 10.63], [-7.52, -1.45, 11.68], [-5.02, 5.79, 12.69], [-7.5, 4.35, 13.69], [-7.59, -1.33, 14.85], [-5.14, 5.72, 15.7], [-7.54, 4.26, 17.51], [-7.72, -1.32, 17.95], [-5.4, 5.48, 18.58], [-0.0, 8.68, 7.67], [-0.0, 2.89, 8.56], [-10.03, -2.9, 9.61], [-12.54, 4.34, 10.63], [-0.0, 2.89, 11.68], [-10.03, -2.9, 12.69], [-0.01, 0.01, 13.69], [-12.44, -1.34, 14.85], [-10.01, -3.1, 15.65], [-12.49, 4.26, 17.5], [-12.26, -1.31, 17.95], [-9.98, -3.39, 18.42], [-2.51, 4.34, 7.67], [-2.51, 7.24, 8.56], [-12.54, 1.45, 9.61], [-2.51, 4.34, 10.63], [-2.51, 7.24, 11.68], [-12.54, 1.45, 12.69], [-2.5, 4.33, 13.71], [-2.6, 7.17, 14.75], [-0.02, 5.94, 15.72], [-2.26, 4.34, 16.76], [-2.9, 7.17, 17.92], [-0.23, 5.91, 18.56], [-1.6, 7.02, 29.87], [-12.05, 0.5, 30.64], [-12.05, 0.5, 27.53], [-1.6, 7.02, 26.87], [-1.63, 7.05, 23.75], [-12.13, 0.48, 24.3], [-11.92, 0.53, 21.27], [-1.68, 6.83, 20.79], [-1.6, 2.67, 29.87], [-12.05, -3.84, 30.64], [-12.05, -3.85, 27.53], [-1.6, 2.67, 26.87], [-1.62, 2.62, 23.67], [-12.01, -3.84, 24.0], [-12.26, -3.92, 20.78], [-1.59, 2.87, 20.66], [-5.78, -1.67, 29.87], [-3.69, 4.84, 30.64], [-3.69, 4.84, 27.53], [-5.78, -1.67, 26.87], [-5.76, -1.73, 23.65], [-3.67, 4.84, 24.26], [-3.86, 4.85, 21.21], [-5.81, -1.46, 20.63], [-5.78, 2.67, 29.87], [-3.69, 0.5, 30.64], [-3.69, 0.5, 27.53], [-5.78, 2.67, 26.87], [-5.77, 2.72, 23.74], [-3.72, 0.5, 24.27], [-3.56, 0.52, 21.22], [-5.76, 2.49, 20.78], [-9.96, -1.67, 29.87], [-7.87, 4.84, 30.64], [-7.87, 4.84, 27.53], [-9.96, -1.67, 26.87], [-9.95, -1.59, 23.65], [-7.92, 4.85, 24.04], [-7.69, 4.81, 20.84], [-9.98, -1.68, 20.54], [-9.96, 2.67, 29.87], [-7.87, 0.5, 30.64], [-7.87, 0.5, 27.53], [-9.96, 2.67, 26.87], [-9.96, 2.57, 23.83], [-7.79, 0.48, 24.31], [-8.03, 0.51, 21.29], [-9.96, 2.78, 20.91]], "largest_force_eV_per_A": 0.07}, "run_times": ["structure search with the learned potential PET-MAD and D3 (108 atoms): 118 s on 16 vCPUs (AMD EPYC).", "r²SCAN+rVV10 relaxation of a slab in our DFT code, 5 runs (48 to 108 atoms): 46 to 379 s each on 16 vCPUs (AMD EPYC, Intel Xeon).", "r²SCAN+rVV10 single point of a slab in our DFT code, 5 runs (48 to 108 atoms): 53 to 480 s each on 16 vCPUs (AMD EPYC, Intel Xeon)."]}